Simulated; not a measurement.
{"formula": "Sr2NpMoO6", "space_group": "P2_1/c", "property": "relaxed structure and formation energy", "method": {"name": "r²SCAN+U (U = 1 eV on Np and 2.7 eV on Mo)", "program": "dft", "known_error": "On 18 oxides and halides of Np and Pu in our tests, each left out of the fit of its elements' energies, it missed measured formation enthalpies by 0.04 eV per atom on average, but, partly against estimated enthalpies, it put some halides 0.05 to 0.27 too low."}, "notes": ["A learned potential took the relaxation's first steps, and DFT finished it. No distortion of lower symmetry was looked for, except any that an order of spins or orbitals brings, so the crystal may be unstable against one.", "The values with spin–orbit coupling rest on a further run, with no atom moved and the spins started along c. All the others leave it out.", "The hull is built from a list of measured and predicted phases of these elements, in the same method. Most of those were relaxed by a learned potential and then loosely by DFT, which in a few left the potential's cell as it was.", "The energies of the metals with a U, and of O₂, F₂ and Cl₂, each have a shift that is fitted to measured formation enthalpies.", "A label such as O1 counts that element's sites, in the structure's order.", "The formation energy is relative to fcc Sr (ferromagnetic in r²SCAN, unlike the real metal; the moments lower that metal by about 8 meV per Sr atom), Np's fitted energy, Mo's fitted energy and O₂'s fitted energy.", "Our list of phases has no other structure of this formula, so none was compared.", "The moments on neptunium are the spins alone, without the orbital moment, which opposes the spin and is usually as large or larger. The real moments on neptunium, and their order, may be quite different, or they may vanish.", "Neptunium has no stable isotope, so this crystal is radioactive.", "The formation energy isn't corrected for spin–orbit coupling.", "The gap in r²SCAN+U may be too narrow, but a U on Mo or W can also open a gap in a crystal that is really a metal.", "r²SCAN+U can choose the wrong magnetic order, or give one to a crystal that really has none."], "caution": "Some of these results are doubtful; see the notes after them.", "values": {"formation_energy_eV_per_atom": -3.011, "energy_above_hull_meV_per_atom": 33, "band_gap_eV": 1.14, "gap_is_direct": false, "least_direct_gap_eV": 1.17, "density_g_per_cm3": 7.02, "volume_Å3_per_atom": 14.29, "magnetic_order": "ferromagnetic", "kind_of_order_is_decided_in_this_method": true, "net_moment_μB_per_formula_unit": 5.0, "band_gap_with_spin_orbit_eV": 1.04, "dimensions_of_bonding": 3, "is_polar": false, "nearest_neighbours_Å": {"Mo–O": 2.12, "Np–O": 2.14, "Sr–O": 2.51}, "neighbours": {"Sr": "8 O at 2.51 to 2.93 Å [2 more O at 3.37 to 3.40 Å]", "Np": "6 O (2 at 2.14 and 4 at 2.15 Å) [NpO₆ octahedron]", "Mo": "6 O at 2.12 Å [MoO₆ octahedron]", "O1": "1 Mo at 2.12 Å, 1 Np at 2.14 Å and 2 Sr at 2.51 and 2.62 Å", "O2": "1 Mo at 2.12 Å, 1 Np at 2.15 Å and 3 Sr (1 at 2.53, 1 at 2.80 and 1 at 2.93 Å)", "O3": "1 Mo at 2.12 Å, 1 Np at 2.15 Å and 3 Sr (1 at 2.53, 1 at 2.79 and 1 at 2.92 Å)"}, "shortest_distances_of_other_pairs_Å": {"Sr–Mo": 3.42, "Sr–Np": 3.43}, "lowest_mixture_of_other_formulas": [{"formula": "Sr4Mo3O10", "space_group": "Pbca", "share_of_atoms": 0.567, "formation_energy_eV_per_atom": -2.695, "structure_is_by_analogy": true}, {"formula": "Sr2NpO4", "space_group": "Pbam", "share_of_atoms": 0.233, "formation_energy_eV_per_atom": -3.36, "structure_is_from": "OQMD"}, {"formula": "NpO2", "space_group": "Fm-3m", "share_of_atoms": 0.2, "formation_energy_eV_per_atom": -3.662, "structure_is_from": "the Materials Project"}], "energy_above_that_mixture_meV_per_atom": 33}, "structure": {"cell": {"a": 5.827, "b": 5.926, "c": 10.104, "beta": 125.01}, "sites": [["Sr", "4e", 0.2598, 0.0397, 0.7505], ["Np", "2a", 0, 0, 0], ["Mo", "2d", 0.5, 0, 0.5], ["O", "4e", 0.1671, 0.0272, 0.2516], ["O", "4e", 0.2538, 0.7074, 0.0446], ["O", "4e", 0.3379, 0.211, 0.0445]], "relaxed_in": "r²SCAN+U (U = 1 eV on Np and 2.7 eV on Mo)", "before_relaxation": {"source": "a calculated one from the Alexandria database", "space_group": "P2_1/c", "cell": {"a": 5.887, "b": 5.974, "c": 10.208, "beta": 125.03}, "sites": [["Sr", "4e", 0.2604, 0.0395, 0.751], ["Np", "2a", 0, 0, 0], ["Mo", "2d", 0.5, 0, 0.5], ["O", "4e", 0.1648, 0.0268, 0.25], ["O", "4e", 0.2547, 0.7104, 0.0462], ["O", "4e", 0.3355, 0.2091, 0.0437]]}}, "notes_on_the_results": {"notes": ["Through its 8 O, Sr shares faces with 1 Np and 1 Mo, edges with 4 Sr, 2 Np and 2 Mo, and corners with 6 Sr, 1 Np and 1 Mo. Through its 6 O, Np shares faces with 2 Sr, edges with 4 Sr, and corners with 2 Sr and 6 Mo. Through its 6 O, Mo shares faces with 2 Sr, edges with 4 Sr, and corners with 2 Sr and 6 Np.", "Occupations of the f and d shells' natural orbitals, out of 1 for each spin, with U = 2.7 eV on Mo and 1 eV on Np: Np, majority 1.00, 0.99, 0.31, 0.30, 0.20, 0.14, 0.13 and minority 0.16 × 2, 0.15, 0.08, 0.07, 0.05, 0.00; Mo, majority 0.96 × 2, 0.95, 0.31, 0.30 and minority 0.27 × 2, 0.12, 0.11 × 2. These 5f orbitals are found without spin–orbit coupling, which would mix them, so the real states are combinations of them.", "The electrons with a U may settle in several states, and this is the lowest that a search found in this cell.", "The band gap is indirect, from the zone-boundary point k = (0.5, 0, 0) to the zone-boundary point k = (0, 0.5, 0). Both edges of the gap belong to the majority spin. The least direct gap within one spin lies at the zone-boundary point k = (0.5, 0, 0). Here k is in the reciprocal axes of the conventional cell."]}, "run_times": {"relaxation_and_ground_state": ["The learned potential PET-OMat, first guess at the structure, which DFT may not use (20 atoms): 11 s on 4 vCPUs (AMD EPYC).", "r²SCAN+U single point, 11 runs (20 atoms): from 38 s (24 k-points, light settings) to 2.2 min (36 k-points, spin-polarised) on 4 vCPUs (Intel Xeon), summing to 12 min.", "r²SCAN+U single point, 18 runs (spin-polarised): from 13 s (40 atoms, 12 k-points, light settings) to 6.7 min (40 atoms, 80 k-points) on 16 vCPUs, summing to 20 min.", "r²SCAN+U search for the lowest filling of the orbitals, 2 runs (20 atoms, 8 k-points, spin-polarised, light settings): 36 to 60 s each on 4 vCPUs (Intel Xeon).", "r²SCAN+U relaxation, 4 runs (spin-polarised): from 1.8 min (20 atoms, 36 k-points, 6 steps) to 7.5 min (40 atoms, 18 k-points, 7 steps) on 16 vCPUs (Intel Xeon), summing to 14 min.", "r²SCAN+U single point with band energies, 4 runs (20 atoms, spin-polarised): from 15 s (24 k-points, bands at 16 k-points) to 2.3 min (160 k-points, bands at 97 k-points) on 16 vCPUs, summing to 5.4 min.", "r²SCAN+U+SOC single point with band energies, 2 runs (20 atoms, 24 k-points): 4.5 min (bands at 16 k-points) and 15 min (with a search for the band edges over many further k-points) on 16 vCPUs (Intel Xeon).", "Together these used 17 vCPU-hours."]}}